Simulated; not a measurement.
{"formula": "VPd3Au2", "space_group": "C2/m", "property": "orbital make-up of the electronic states", "method": {"name": "r²SCAN, with Löwdin's projections of the states", "program": "our DFT code", "known_error": "In our tests on 61 crystals, our DFT code and VASP agreed within 0.05 eV on a centre and 1 point on a share nine times in ten, but another choice of orbitals often changes a share by 10 to 60% of itself, and typically moves a centre by 0.1 eV, or by 0.3 for an early metal's d and 0.7 for a metal's p."}, "notes": ["Our DFT code projects the states on free atoms' orbitals, made orthogonal by Löwdin's method, and our own script averages over energy, so counts and shares are approximate.", "A shell's centre is the mean energy of the middle 80% of its filled states, over all its element's atoms, and its marks are the means around their 10% and 90% points. Its count includes its share of the bonds, so a formally empty shell has one too.", "Energies are from the Fermi level, and states are counted down to −12 eV, or −17 for V 3d. A shell may have gaps between its marks, so its centre is a mean and needn't be a level. Weight in a distant band can pull a mark far out, and the centre too.", "Densities of states are of both spins, and are converged to about 5%, except beside narrow peaks and in dips. Those at the Fermi level are averaged over about 0.1 eV, so beside a steep edge they take in its tail.", "The rest of the states lies in shells that aren't named, such as most elements' outer s, or in no orbital, as between the atoms. Most metals' empty p shells aren't projected on, so their neighbours' counts and shares take in part of that weight.", "These states are calculated without spin–orbit coupling, which would split Au 5d.", "The remaining notes are on the crystal's structure and ground state.", "r²SCAN can give a metal moments that are too large, or that the real one lacks, and can choose the wrong order."], "structure": {"cell": {"a": 4.926, "b": 8.484, "c": 9.141, "beta": 99.79}, "sites": [["V", "4g", 0, 0.3355, 0], ["Pd", "4i", 0.2607, 0, 0.761], ["Pd", "8j", 0.2473, 0.3292, 0.7645], ["Au", "2a", 0, 0, 0], ["Au", "2d", 0, 0.5, 0.5], ["Au", "4h", 0, 0.1667, 0.5]], "relaxed_in": "r²SCAN", "starting_structure": "a calculated one from the Alexandria database"}, "values": {"filled_shells": {"V 3d": {"electrons_per_atom": 3.7, "centre_eV": -1.82, "lower_mark_eV": -4.7, "upper_mark_eV": -0.3}, "Pd 4d": {"electrons_per_atom": 9.3, "centre_eV": -2.82, "lower_mark_eV": -5.0, "upper_mark_eV": -1.1}, "Au 5d": {"electrons_per_atom": 9.7, "centre_eV": -4.52, "lower_mark_eV": -6.1, "upper_mark_eV": -2.0}}, "states_at_the_fermi_level_per_eV_per_atom": 0.56, "mean_states_per_eV_per_atom_in_ranges_from_the_fermi_level": {"−1.5 to 0 eV": 0.93, "−0.3 to 0 eV": 0.57, "0 to 0.3 eV": 0.63, "0 to 1.5 eV": 0.6}, "shares_at_the_fermi_level_percent": {"V 3d": 37, "Pd 4d": 32, "Au 5d": 7, "the rest": 24}, "states_at_the_fermi_level_per_eV_per_atom_of_its_element": {"V 3d": 1.25, "Pd 4d": 0.36, "Au 5d": 0.11}}, "ground_state": {"method": "r²SCAN", "program": "our DFT code", "energy_above_hull_meV_per_atom": 49, "magnetic_order": "antiferromagnetic"}, "notes_on_the_results": {"notes": ["Within 1.5 eV of the Fermi level the density of states, per eV and atom and averaged over about 0.1 eV, is highest (1.45) at the lower end of that range. Within 1.5 eV of the Fermi level it is lowest (0.51) at +1.10 eV.", "The remaining notes are on the crystal's structure and ground state.", "The crystal lies 49 meV per atom above another structure of this formula, one from Alexandria in space group Cmmm."]}, "run_times": {"this_property": ["Our DFT code, r²SCAN single point with density of states (24 atoms, 175 k-points, 1,134-point k-mesh for the density of states, spin-polarised): 2.0 min on 16 vCPUs (AMD EPYC)."]}}